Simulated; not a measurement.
{"formula": "CsYVCl6", "space_group": "P312", "property": "effective masses", "method": {"name": "r²SCAN+U+rVV10 without spin–orbit coupling or phonons, as the bare bands' conductivity masses, averaged over each edge's carriers at 300 K", "program": "The DFT code and BoltzTraP2 26.3.1"}, "notes": ["A carrier's mass is the harmonic mean over directions.", "The distance to the next band is the least at one k-point, among the states within 0.1 eV of the edge.", "A density-of-states mass is that of one band with both spins which would hold as many carriers.", "The moments are held in their order, which a real crystal may have lost at 300 K. Another order, even of nearly the same energy, can halve or double a heavy mass.", "Values are capped at 50 mₑ. A heavier mass is only rough, and the interpolation's noise can make it far too light.", "These masses can depend strongly on the U, and with the same U two codes differed by a quarter in one of our tests. Real carriers in such a crystal may hop as small polarons, which are left out.", "Coordinates of k are in the reciprocal axes of the conventional cell.", "The remaining notes are on the crystal's structure and ground state.", "In our tests on five chlorides and bromides, the gap in r²SCAN with a U was up to 1.5 eV too narrow.", "r²SCAN+U+rVV10 can choose the wrong magnetic order, or give one to a crystal that really has none."], "caution": "Some of these results are doubtful; see the notes after them.", "values": {"electron_mass_mₑ": 4.8, "electron_masses_by_direction_mₑ": {"in the ab plane": 3.7, "along c": 13}, "electron_density_of_states_mass_mₑ": 6.4, "effective_density_of_conduction_states_at_300_K_per_cm3": 4.1e+20, "conduction_bottom_at": "near k = (0.33, 0.33, 0.37)", "distance_to_the_next_conduction_band_of_its_spin_eV": 0.02, "distance_to_the_conduction_bottom_of_the_other_spin_eV": 0.0, "hole_mass_mₑ": "over 50", "hole_masses_by_direction_mₑ": {"in the ab plane": 46, "along c": "over 50"}, "hole_density_of_states_mass_mₑ": 19, "effective_density_of_valence_states_at_300_K_per_cm3": 2e+21, "valence_top_at": "M", "distance_to_the_next_valence_band_of_its_spin_eV": 0.0, "distance_to_the_valence_top_of_the_other_spin_eV": 2.44}, "structure": {"cell": {"a": 6.61, "c": 7.81}, "sites": [["Cs", "1a", 0, 0, 0], ["Y", "1d", "1/3", "2/3", 0.5], ["V", "1f", "2/3", "1/3", 0.5], ["Cl", "6l", 0.3721, 0.0154, 0.3115]], "relaxed_in": "r²SCAN+U+rVV10 (U = 1 eV on V)", "starting_structure": "a calculated one from the Alexandria database"}, "ground_state": {"method": "r²SCAN+U+rVV10", "program": "dft", "energy_above_hull_meV_per_atom": 52, "magnetic_order": "ferromagnetic", "kind_of_order_is_decided_in_this_method": false}, "notes_on_the_results": {"notes": ["Holes, whose edge lies at M: 45.6 mₑ in the ab plane and 79 along c, with a harmonic mean of 53. Their density-of-states mass, that of one band with both spins which would hold as many carriers as all their valleys do, is 18.6 mₑ. At the edge's own wavevector, the next band of its spin lies 0.07 eV lower. Among the states within 0.1 eV of the edge, that vertical distance falls to zero. The other spin's edge lies about 2.44 eV lower.", "The remaining notes are on the crystal's structure and ground state.", "The magnetic order is undecided, since the lowest states are too close to rank with confidence."], "on_the_method": {"known_error": "We have no test on magnets or on bands as narrow as its electrons' and holes', whose masses depend strongly on the functional and the U, and whose real carriers often hop as small polarons."}}, "run_times": {"this_property": ["r²SCAN+U+rVV10 single point with band energies, 5 runs (9 atoms, 150 k-points, spin-polarised): from 15 s (bands at 37 k-points) to 55 s (bands at 320 k-points) on 16 vCPUs (Intel Xeon), summing to 3.1 min.", "r²SCAN+U+rVV10 single point with band energies (9 atoms, 150 k-points, bands at 1 k-point, spin-polarised): 51 s on 4 vCPUs (Intel Xeon).", "BoltzTraP2, band interpolation and Boltzmann transport (9 atoms, 10 bands, 188 irreducible k-points): 5 s on 4 vCPUs (AMD EPYC).", "Together these used 53 vCPU-minutes."]}}